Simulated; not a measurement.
{"formula": "Pt9ZnIn2", "space_group": "P4/mmm", "property": "electric field gradients and quadrupole couplings", "method": {"name": "r²SCAN", "program": "dft", "known_error": "These runs use's own PAW data, which differ from the ground state's."}, "notes": ["The gradients are for atoms at rest. Vzz is the tensor's principal value of largest size. A coupling is the size of eQVzz/h, for the isotope's tabulated quadrupole moment Q (Stone, IAEA, INDC(NDS)-0833, 2021). A site's number counts its element's sites in the structure's order.", "Spin–orbit coupling is left out, which can move the gradients at and beside Pt and In. In our tests it moved some heavy elements' by next to nothing, and Bi's in Bi₂Se₃ by over half."], "caution": "Some of these results are doubtful; see the notes after them.", "structure": {"cell": {"a": 3.979, "c": 11.909}, "sites": [["Pt", "1a", 0, 0, 0], ["Pt", "2e", 0, 0.5, 0.5], ["Pt", "2g", 0, 0, 0.3295], ["Pt", "4i", 0, 0.5, 0.1581], ["Zn", "1c", 0.5, 0.5, 0], ["In", "2h", 0.5, 0.5, 0.3288]], "relaxed_in": "r²SCAN", "starting_structure": "a calculated one from the Alexandria database"}, "values": {"sites": {"Pt1": {"Vzz_1e21_V_per_m2": -5.74, "asymmetry": 0.0, "Vzz_axis": "along c"}, "Pt2": {"Vzz_1e21_V_per_m2": -10.2, "asymmetry": 0.01, "Vzz_axis": "at right angles to c"}, "Pt3": {"Vzz_1e21_V_per_m2": -10.3, "asymmetry": 0.0, "Vzz_axis": "along c"}, "Pt4": {"Vzz_1e21_V_per_m2": -8.36, "asymmetry": 0.03, "Vzz_axis": "at right angles to c"}, "Zn": {"Vzz_1e21_V_per_m2": -0.2, "asymmetry": 0.0, "isotope": "67Zn", "quadrupole_coupling_size_MHz": 0.578, "highest_NQR_line_MHz": 0.173}, "In": {"Vzz_1e21_V_per_m2": 0.56, "asymmetry": 0.0, "isotope": "115In", "quadrupole_coupling_size_MHz": 10.5, "highest_NQR_line_MHz": 1.75}}}, "ground_state": {"method": "r²SCAN", "program": "dft", "energy_above_hull_meV_per_atom": 5, "magnetic_order": "none"}, "notes_on_the_results": {"notes": ["By Löwdin's projections in the DFT code, Pt2's d orbitals hold 9.02 electrons, and dxy + dx²−y² − (dxz + dyz)/2 − dz² is +0.06, with z along the axis of Vzz; Pt3's d orbitals hold 9.04 electrons, and dxy + dx²−y² − (dxz + dyz)/2 − dz² is +0.05, with z along the axis of Vzz; Pt4's d orbitals hold 9.03 electrons, and dxy + dx²−y² − (dxz + dyz)/2 − dz² is +0.10, with z along the axis of Vzz. These counts move charge from anions to cations, so they compare only between sites with like neighbours, and to about 0.03 electron. A positive imbalance makes Vzz more positive, but uneven p orbitals, which aren't counted, often outweigh it.", "The gradient at Pt1, Pt2, Pt3 and Pt4 is what is left of large parts that cancel.", "At Zn and In, a coarser mesh of k-points may change the gradient by up to a quarter, or by 0.04 × 10²¹ V/m² where it is small.", "We haven't compared a gradient at Pt1, Pt2, Pt3 and Pt4 with measurement, so the known error doesn't cover it."]}, "run_times": {"this_property": ["r²SCAN single point with electric field gradients (12 atoms, 1,014 k-points): 2.2 min on 4 vCPUs (Intel Xeon).", "r²SCAN single point with electric field gradients on a coarser k-mesh as a check (12 atoms, 486 k-points): 54 s on 4 vCPUs (Intel Xeon).", "r²SCAN single point (12 atoms, 486 k-points): 42 s on 4 vCPUs (Intel Xeon).", "Together these used 15 vCPU-minutes."]}}